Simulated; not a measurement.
{"material": "P4/mmm TaRu(101) on Cmc2₁ WP₂(010)", "family": "joints between two conductors", "design": {"substrate": "WP2", "film": "TaRu", "fit": 1}, "method": "One abrupt interface between two stoichiometric slabs in vacuum, at 0 K, with the film strained to the substrate. Indices are on the axes of each space group's standard setting. Each crystal was relaxed beforehand in r²SCAN+rVV10 in VASP. The learned potential PET-MAD ranked its faces and endings, and with D3 chose the arrangement, and but for magnetic metals and some other magnets set the film's thinning and inner displacements and each slab's far face, which DFT holds as they are. r²SCAN+rVV10 in our DFT code (PAW, 480 eV, dipole correction) relaxed up to 6 Å on each side of the interface, and the same atoms of each slab alone, for up to three pairs of endings. The values are those of the pair with the highest work of separation less the cost of its two cuts, which is the potential's less what the bare slabs gain in DFT.", "check_against_measurements": {"summary": "The works were compared with published values for 30 pairs. The 6 pairs of solid elements, whose values rest on estimated surface energies, were 0.27 J/m² off (root mean square), but the 24 of a metal on a carbide, nitride or boride, mostly measured as liquid drops and then raised by 28% (the median by which the solid metals' calculated surface energies exceed their liquids' measured surface tensions), were 1.3 J/m² too high on average, and their differences hardly beat predicting none (1.15 against 1.26 J/m²). The work functions of 41 faces, nearly all of elements, were 0.31 eV off, and 0.11 eV too low on average. Works between other compounds, and the distance, are unchecked. About a fifth of the library was added after this comparison: most of its magnets, ordered alloys and semimetals, every crystal of over 24 atoms, and those with Pr, Nd or a noble gas.", "properties": {"work of separation": {"bar": "missed, with an error in a change of 1.18 J/m², against a bar of 0.45 and 1.44 for predicting no change", "least_change_taken_as_resolved": "1.45 J/m²"}, "contact potential": {"bar": "missed, with an error in a change of 0.41 eV, against a bar of 0.30 and 0.82 for predicting no change", "least_change_taken_as_resolved": "0.45 eV"}}}, "warnings": ["Nothing tests how far the two crystals would react in time, or whether this interface could be grown. Other faces, endings or oxygen contents can give very different values."], "substrate": {"formula": "WP2", "space_group": "Cmc2_1", "lattice_lengths_A": [3.172, 11.144, 4.972], "face": "(010)", "cells_in_the_ending": 1, "outer_planes_before_relaxing": "P, WP at 1.3 Å", "on_the_relaxed_bare_face": "each element's outermost atom lies at a depth of 0.0 Å for P and 1.4 Å for W", "bare_work_function_eV": 5.03}, "film": {"formula": "TaRu", "space_group": "P4/mmm", "lattice_lengths_A": [3.042, 3.042, 3.378], "face": "(101)", "cells_in_the_ending": 1, "outer_planes_before_relaxing": "TaRu, TaRu at 2.3 Å", "on_the_relaxed_bare_face": "each element's outermost atom lies at a depth of 0.0 Å for Ta and 0.2 Å for Ru", "note": "The lattice lengths are the unstrained crystal's, and the bare levels the strained film's.", "bare_work_function_eV": 4.71}, "fit": "6 cells of TaRu(101) on 5 of WP₂(010), with [010] along [10-1], in 78.8 Å² and 162 atoms; the film is strained by −1.2% and −3.8% in the plane and +2.8% along its normal", "values": {"work_of_separation_J_per_m2": 2.96, "shortest_distance_across_A": 2.28, "contact_potential_eV": -0.32}, "standard_errors": {}, "definitions": {"work_of_separation_J_per_m2": "The energy to part the interface into two relaxed slabs, with the film still strained.", "shortest_distance_across_A": "The shortest distance between an atom of the substrate and one of the film.", "contact_potential_eV": "The film's work function less the substrate's, on the bare faces that join."}, "search": ["the learned potential PET-MAD, with D3's dispersion, relaxed 32 placings, and has a work of separation of 3.47 J/m² for this one", "WP₂ ends, before relaxing and in one cell of its face, in P, WP at 1.3 Å", "TaRu ends, before relaxing and in one cell of its face, in TaRu, TaRu at 2.3 Å"], "other_endings": [], "bonding": "shortest distance across 2.28 Å (Ru–P, the film's atom first); contacts within 1.17 times their covalent radii and 0.7 Å of both atoms' shortest: Ru–P 8.9 per nm² at 2.28–2.52 Å, Ta–P 14.0 per nm² at 2.40–2.91 Å, Ta–W 2.5 per nm² at 2.99–3.04 Å, Ru–W 1.3 per nm² at 3.17 Å", "structure": {"cell_A": [[3.172, 4.972, 0.0], [-12.686, 4.972, 0.0], [0.0, 0.0, 43.2]], "symbols": "P W P P W P P W P P W P P W P P W P P W P P W P P W P P W P P W P P W P P W P P W P P W P P W P P W P P W P P W P P W P P W P P W P P W P P W P P W P P W P P W P P W P P W P P W P Ta Ru Ta Ru Ta Ru Ta Ru Ta Ru Ta Ru Ta Ru Ta Ru Ta Ru Ta Ru Ta Ru Ta Ru Ta Ru Ta Ru Ta Ru Ta Ru Ta Ru Ta Ru Ta Ru Ta Ru Ta Ru Ta Ru Ta Ru Ta Ru Ta Ru Ta Ru Ta Ru Ta Ru Ta Ru Ta Ru Ta Ru Ta Ru Ta Ru Ta Ru Ta Ru Ta Ru", "substrate_atoms": 90, "positions_from_the_learned_potential_A": [[-7.93, 8.76, 7.09], [-9.51, 7.47, 8.5], [-7.93, 5.54, 8.46], [-7.92, 8.05, 10.23], [-9.51, 4.97, 10.39], [-7.93, 6.43, 11.63], [-9.51, 3.98, 12.72], [-7.93, 7.45, 13.92], [-6.34, 5.55, 14.19], [-6.34, 8.04, 15.74], [-11.1, 4.97, 16.0], [-6.34, 6.47, 17.2], [-7.9, 8.95, 18.32], [-9.47, 7.48, 19.53], [-7.96, 5.59, 19.76], [-7.85, 8.12, 21.44], [-9.51, 5.08, 21.64], [-7.72, 6.42, 22.85], [-7.93, 3.79, 7.09], [-6.34, 7.47, 8.5], [-4.75, 5.54, 8.46], [-4.75, 8.05, 10.23], [-6.34, 4.97, 10.39], [-4.76, 6.43, 11.63], [-6.34, 3.98, 12.72], [-4.76, 7.45, 13.92], [-3.17, 5.55, 14.19], [-6.34, 3.07, 15.74], [-7.93, 4.97, 16.0], [-3.17, 6.47, 17.2], [-7.95, 3.99, 18.31], [-6.32, 7.48, 19.55], [-4.78, 5.55, 19.67], [-7.96, 3.18, 21.45], [-6.35, 4.94, 21.45], [-4.57, 6.13, 22.61], [-4.75, 3.79, 7.09], [-6.34, 2.5, 8.5], [-1.58, 5.54, 8.46], [-4.75, 3.08, 10.23], [-3.17, 4.97, 10.39], [-1.58, 6.43, 11.63], [-3.17, 3.98, 12.72], [-4.76, 2.48, 13.92], [-0.0, 5.55, 14.19], [-3.17, 3.07, 15.74], [-4.76, 4.97, 16.0], [-3.17, 1.49, 17.2], [-4.78, 3.93, 18.26], [-3.22, 7.46, 19.49], [-1.64, 5.57, 19.59], [-4.79, 3.08, 21.28], [-3.13, 4.87, 21.34], [-1.76, 6.39, 22.66], [1.59, 3.79, 7.09], [0.0, 2.5, 8.5], [-11.1, 5.54, 8.46], [1.59, 3.08, 10.23], [-12.68, 4.97, 10.39], [-11.1, 6.43, 11.63], [-9.51, 8.95, 12.72], [-11.1, 7.45, 13.92], [-9.51, 5.55, 14.19], [-9.51, 8.04, 15.74], [1.59, 4.97, 16.0], [-9.51, 6.47, 17.2], [1.59, 3.94, 18.28], [-0.03, 2.45, 19.5], [-11.05, 5.58, 19.77], [1.6, 3.22, 21.24], [-12.58, 4.95, 21.57], [-11.37, 6.7, 22.69], [-1.58, 3.79, 7.09], [-3.17, 2.5, 8.5], [1.59, 5.54, 8.46], [-1.58, 3.08, 10.23], [0.0, 4.97, 10.39], [-1.58, 1.46, 11.63], [-0.0, 3.98, 12.72], [-1.59, 2.48, 13.92], [-0.0, 0.58, 14.19], [-0.0, 3.07, 15.74], [-1.59, 4.97, 16.0], [-0.0, 1.49, 17.2], [-1.59, 3.91, 18.25], [-3.18, 2.45, 19.49], [1.6, 5.53, 19.73], [-1.62, 3.01, 21.42], [-0.15, 4.91, 21.37], [-1.72, 1.06, 22.72], [-3.16, 3.69, 36.11], [-5.79, 3.68, 35.85], [-5.01, 4.94, 33.74], [-3.94, 2.43, 33.8], [-3.33, 3.8, 31.43], [-5.97, 3.79, 31.43], [-5.28, 5.09, 29.02], [-4.21, 2.61, 29.21], [-3.9, 4.08, 26.75], [-6.59, 4.06, 26.68], [-5.91, 5.34, 24.43], [-4.84, 2.85, 24.63], [0.54, 1.21, 36.11], [-2.09, 1.2, 35.85], [-1.31, 2.45, 33.74], [2.93, 4.92, 33.8], [0.37, 1.31, 31.43], [-2.27, 1.31, 31.43], [-1.6, 2.68, 29.02], [2.61, 5.1, 29.25], [-0.23, 1.55, 26.86], [-2.86, 1.67, 26.58], [-2.07, 3.03, 24.16], [2.25, 5.22, 24.72], [-8.44, 3.69, 36.11], [-7.91, 8.66, 35.85], [-10.3, 4.94, 33.74], [-6.06, 7.41, 33.8], [-8.62, 3.8, 31.43], [-8.09, 8.77, 31.43], [-10.6, 5.14, 29.06], [-6.3, 7.52, 29.26], [-9.2, 3.98, 26.97], [-8.72, 9.01, 26.76], [-11.05, 5.16, 24.55], [-6.96, 7.74, 24.79], [-1.57, 6.18, 36.11], [-4.21, 6.17, 35.85], [-3.43, 7.42, 33.74], [-2.36, 4.92, 33.8], [-1.75, 6.28, 31.43], [-4.39, 6.28, 31.43], [-3.68, 7.58, 29.03], [-2.64, 5.09, 29.21], [-2.31, 6.57, 26.75], [-4.96, 6.56, 26.61], [-7.53, 3.03, 24.14], [-3.19, 5.37, 24.48], [2.13, 3.69, 36.11], [-0.51, 3.68, 35.85], [0.28, 4.94, 33.74], [1.34, 2.43, 33.8], [1.95, 3.8, 31.43], [-0.69, 3.79, 31.43], [-0.02, 5.16, 29.01], [1.04, 2.61, 29.26], [1.35, 4.02, 26.84], [-1.31, 4.14, 26.6], [-0.34, 5.35, 24.35], [0.51, 2.8, 24.7], [-6.86, 6.18, 36.11], [-9.49, 6.17, 35.85], [-8.71, 7.42, 33.74], [-7.64, 4.92, 33.8], [-7.03, 6.28, 31.43], [-9.67, 6.28, 31.43], [-9.01, 7.62, 29.08], [-7.9, 5.04, 29.26], [-7.63, 6.49, 26.95], [-10.32, 6.57, 26.7], [-9.54, 7.76, 24.18], [-8.55, 5.29, 24.81]], "relaxed_positions_A": [[-7.93, 8.76, 7.09], [-9.51, 7.47, 8.5], [-7.93, 5.54, 8.46], [-7.92, 8.05, 10.23], [-9.51, 4.97, 10.39], [-7.93, 6.43, 11.63], [-9.51, 3.98, 12.72], [-7.93, 7.45, 13.92], [-6.34, 5.55, 14.19], [-6.34, 8.04, 15.74], [-11.1, 4.97, 16.0], [-6.34, 6.47, 17.2], [-7.91, 8.96, 18.3], [-9.48, 7.47, 19.51], [-7.94, 5.58, 19.79], [-7.9, 8.11, 21.42], [-9.5, 5.04, 21.66], [-7.74, 6.47, 22.85], [-7.93, 3.79, 7.09], [-6.34, 7.47, 8.5], [-4.75, 5.54, 8.46], [-4.75, 8.05, 10.23], [-6.34, 4.97, 10.39], [-4.76, 6.43, 11.63], [-6.34, 3.98, 12.72], [-4.76, 7.45, 13.92], [-3.17, 5.55, 14.19], [-6.34, 3.07, 15.74], [-7.93, 4.97, 16.0], [-3.17, 6.47, 17.2], [-7.94, 3.99, 18.32], [-6.33, 7.48, 19.55], [-4.79, 5.54, 19.7], [-7.95, 3.14, 21.43], [-6.34, 4.94, 21.5], [-4.59, 6.2, 22.63], [-4.75, 3.79, 7.09], [-6.34, 2.5, 8.5], [-1.58, 5.54, 8.46], [-4.75, 3.08, 10.23], [-3.17, 4.97, 10.39], [-1.58, 6.43, 11.63], [-3.17, 3.98, 12.72], [-4.76, 2.48, 13.92], [0.0, 5.55, 14.19], [-3.17, 3.07, 15.74], [-4.76, 4.97, 16.0], [-3.17, 1.49, 17.2], [-4.78, 3.95, 18.27], [-3.2, 7.44, 19.49], [-1.6, 5.55, 19.65], [-4.76, 3.05, 21.26], [-3.13, 4.88, 21.39], [-1.78, 6.43, 22.67], [1.59, 3.79, 7.09], [0.0, 2.5, 8.5], [-11.1, 5.54, 8.46], [1.59, 3.08, 10.23], [-12.68, 4.97, 10.39], [-11.1, 6.43, 11.63], [-9.51, 8.95, 12.72], [-11.1, 7.45, 13.92], [-9.51, 5.55, 14.19], [-9.51, 8.04, 15.74], [1.59, 4.97, 16.0], [-9.51, 6.47, 17.2], [1.59, 3.95, 18.28], [-0.01, 2.45, 19.5], [-11.04, 5.56, 19.79], [1.63, 3.21, 21.21], [-12.61, 4.99, 21.57], [-11.39, 6.76, 22.7], [-1.58, 3.79, 7.09], [-3.17, 2.5, 8.5], [1.59, 5.54, 8.46], [-1.58, 3.08, 10.23], [0.0, 4.97, 10.39], [-1.58, 1.46, 11.63], [0.0, 3.98, 12.72], [-1.59, 2.48, 13.92], [0.0, 0.58, 14.19], [0.0, 3.07, 15.74], [-1.59, 4.97, 16.0], [0.0, 1.49, 17.2], [-1.58, 3.93, 18.27], [-3.18, 2.46, 19.5], [1.58, 5.53, 19.73], [-1.62, 3.01, 21.42], [-0.12, 4.92, 21.43], [-1.72, 1.17, 22.75], [-3.3, 3.75, 36.16], [-5.94, 3.74, 35.89], [-5.16, 5.0, 33.79], [-4.09, 2.49, 33.84], [-3.48, 3.85, 31.47], [-6.12, 3.85, 31.47], [-5.4, 5.13, 29.06], [-4.33, 2.65, 29.27], [-3.91, 4.17, 26.82], [-6.6, 4.13, 26.72], [-5.9, 5.39, 24.47], [-4.85, 2.93, 24.58], [0.4, 1.26, 36.16], [-2.24, 1.25, 35.89], [-1.46, 2.51, 33.79], [2.78, 4.98, 33.84], [0.22, 1.37, 31.47], [-2.42, 1.37, 31.47], [-1.72, 2.71, 29.05], [2.51, 5.14, 29.28], [-0.25, 1.64, 26.9], [-2.88, 1.73, 26.61], [-2.11, 3.06, 24.29], [2.27, 5.3, 24.71], [-8.59, 3.75, 36.16], [-8.06, 8.71, 35.89], [-10.44, 5.0, 33.79], [-6.21, 7.46, 33.84], [-8.76, 3.85, 31.47], [-8.24, 8.82, 31.47], [-10.71, 5.17, 29.09], [-6.41, 7.57, 29.32], [-9.22, 4.06, 27.01], [-8.73, 9.07, 26.76], [-11.06, 5.22, 24.55], [-6.96, 7.82, 24.76], [-1.72, 6.24, 36.16], [-4.35, 6.23, 35.89], [-3.57, 7.48, 33.79], [-2.5, 4.98, 33.84], [-1.89, 6.34, 31.47], [-4.54, 6.34, 31.47], [-3.81, 7.62, 29.06], [-2.75, 5.14, 29.26], [-2.31, 6.65, 26.79], [-4.99, 6.63, 26.66], [-7.51, 3.02, 24.26], [-3.16, 5.41, 24.52], [1.98, 3.75, 36.16], [-0.65, 3.74, 35.89], [0.13, 5.0, 33.79], [1.2, 2.49, 33.84], [1.81, 3.85, 31.47], [-0.84, 3.85, 31.47], [-0.14, 5.19, 29.04], [0.93, 2.66, 29.29], [1.35, 4.11, 26.88], [-1.31, 4.21, 26.63], [-0.36, 5.44, 24.37], [0.46, 2.92, 24.65], [-7.0, 6.24, 36.16], [-9.64, 6.23, 35.89], [-8.86, 7.48, 33.79], [-7.79, 4.98, 33.84], [-7.18, 6.34, 31.47], [-9.82, 6.34, 31.47], [-9.12, 7.65, 29.09], [-8.01, 5.09, 29.32], [-7.65, 6.56, 26.99], [-10.33, 6.64, 26.71], [-9.57, 7.82, 24.31], [-8.52, 5.34, 24.78]], "largest_force_eV_per_A": 0.052}, "run_times": ["structure search with the learned potential PET-MAD and D3 (162 atoms): 255 s on 16 vCPUs (AMD EPYC).", "r²SCAN+rVV10 relaxation of a slab in our DFT code, 3 runs (72 to 162 atoms): 110 to 1,164 s each on 16 vCPUs (AMD EPYC).", "r²SCAN+rVV10 single point of a slab in our DFT code (162 atoms): 302 s on 60 vCPUs (AMD EPYC).", "r²SCAN+rVV10 single point of a slab in our DFT code, 2 runs (72 to 90 atoms): 191 to 283 s each on 16 vCPUs (AMD EPYC, Intel Xeon)."]}